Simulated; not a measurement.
{"formula": "MoSe2", "space_group": "P-6m2", "property": "band gap under pressure", "method": {"name": "r²SCAN+rVV10, from cells of slightly less and more volume with the shape and atoms relaxed, at 0 K", "program": "dft", "known_error": "In our tests of r²SCAN on nine mostly stiff crystals without moments, the gap's dE/d ln V was on average 1.0 eV from the measured one and its dE/dP 7 meV per GPa, though a soft crystal's error per GPa can be many times that."}, "notes": ["Its molecules, chains or layers are only weakly bound to one another, so the modulus, and any slope per GPa, is rough."], "caution": "Some of these results are doubtful; see the notes after them.", "structure": {"cell": {"a": 3.304, "c": 20.25}, "sites": [["Mo", "1a", 0, 0, 0], ["Mo", "2h", "1/3", "2/3", 0.3233], ["Se", "2g", 0, 0, 0.2414], ["Se", "2g", 0, 0, 0.4051], ["Se", "2h", "1/3", "2/3", 0.0819]], "relaxed_in": "r²SCAN+rVV10", "starting_structure": "a calculated one from the Alexandria database"}, "values": {"gap_slope_with_pressure_meV_per_GPa": -99.2, "gap_slope_with_log_volume_eV": 3.4, "least_direct_gap_slope_with_log_volume_eV": -0.63, "hydrostatic_bulk_modulus_GPa": 34.3}, "measured": ["Measured on MoSe2 (P63/mmc): bulk modulus 45.7 GPa.", "Measured on MoSe2 (2H, P63/mmc): bulk modulus 45.7 GPa (high-pressure X-ray diffraction)."], "ground_state": {"method": "r²SCAN+rVV10", "program": "dft", "energy_above_hull_meV_per_atom": 8, "band_gap_eV": 1.07, "magnetic_order": "none"}, "notes_on_the_results": {"notes": ["With 2% less and more volume (steps of 0.02 in ln V), and the shape and atoms relaxed, the pressure changes by +0.79 and −0.58 GPa, which is a bulk modulus of 34.3 GPa. Each 1% of volume changes a by 0.12% and c by 0.77%.", "The r²SCAN+rVV10 gap changes by −72 meV when squeezed and by +64 meV when stretched, so dE/d ln V is 3.40 eV and dE/dP is −99.2 meV per GPa.", "The least direct gap changes by +12 meV when squeezed and by −13 meV when stretched, so its dE/d ln V is −0.63 eV and its dE/dP is 18.3 meV per GPa.", "A small strain leads to a lower energy, so the structure may be unstable, and these results are for it with its symmetry kept.", "A slope of under 1 eV in the volume is within the method's error, so even its sign is unsure.", "The remaining notes are on the crystal's structure and ground state.", "The crystal lies 8 meV per atom above another structure of this formula, one from the Materials Project in space group R3m.", "At its size, the gap in r²SCAN+rVV10 is typically 20 to 40% too narrow, by our tests, and can be under half the real one."]}, "run_times": {"this_property": ["r²SCAN+rVV10 relaxation in a fixed cell, 5 runs (9 atoms, 242 k-points): from 8 s (1 step) to 16 s (3 steps) on 16 vCPUs (AMD EPYC), summing to 67 s.", "r²SCAN+rVV10 single point with band energies, 3 runs (9 atoms, bands at 32 k-points): from 15 s to 17 s (both of those: 98 k-points) on 4 vCPUs (AMD EPYC), summing to 49 s.", "Together these used 21 vCPU-minutes."]}}